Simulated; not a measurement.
{"material": "amorphous Al₆₉Si₃₁ oxide", "family": "silicate glasses and oxynitrides", "design": {"base": "Al", "second": "Si", "second_percent": 31, "third": null, "third_percent": 0, "fourth": null, "fourth_percent": 0, "nitrogen": 0}, "nominal_atomic_percent": {"Al": 25.99, "O": 62.34, "Si": 11.68}, "method": "One cell of this glass, which learned potentials quenched from the melt and DFT then relaxed. One cell's values scatter about the glass's. Springs kept the hot anions from pairing. So fast a quench leaves more disorder than a real glass has, and the composition may really crystallise or unmix. VASP then calculated the cells in r²SCAN+rVV10 at one k-point, without spin. A learned potential proposes how the ions follow a strain or a field, and directions in which it slides are pinned. That can leave one cell's modulus a fifth too high. The moduli are Voigt's averages, an upper bound. Neighbours are counted within 1.32 times the cation's usual distance to its three nearest anions, and their means are over the cations. The mean bond length averages each kind of bond's median. The formation energy is from the elements' crystals and molecules, with no correction. The electrons' responses are plain r²SCAN's. The spectrum is of independent electrons on a finer mesh, with the empty bands raised by HSE06's shift. Tauc's line is fitted where α is 30,000 to 200,000 per cm, and no gap is given where it ends well below the cells' lowest transitions. The index is at 633 nm, from ε∞ in a finite field, with that spectrum's dispersion.", "check_against_measurements": {"summary": "Against measurements on dense films and bulk glasses of oxides and oxynitrides, this method's mean error, and its root-mean-square error in a change, were: density 1% low and 5% (45 cases); Young's modulus 18% low and 21% (29 cases); index 1% high and 3% (34 cases); dielectric constant κ 3% low and 37% (76 cases); Tauc gap 13% low and 23% (31 cases, and 1 with no value). Over amorphous materials of all sorts, they were 1% high and 2% for 50 bond lengths, and 1% high and 13% for 53 coordination numbers. No formation energy or thermal conductivity was compared.", "properties": {"density": {"bar": "met", "least_change_taken_as_resolved": "12%"}, "Young's modulus": {"bar": "missed, with an error in a change of 21% (23% among films), against a bar of 11% and 64% for predicting no change", "least_change_taken_as_resolved": "26%"}, "refractive index": {"bar": "missed, with an error in a change of 4.1% among films, against a bar of 3.5% and 19% for predicting no change", "least_change_taken_as_resolved": "7%"}, "dielectric constant κ": {"bar": "missed, with an error in a change of 37% (45% among films), against a bar of 15% and 90% for predicting no change", "least_change_taken_as_resolved": "45%"}, "Tauc gap": {"bar": "missed, with an error in a change of 23%, against a bar of 9% and 39% for predicting no change", "least_change_taken_as_resolved": "26%"}, "mean bond length": {"bar": "missed, with an error in a change of 2.7% among films, against a bar of 2% and 22% for predicting no change", "least_change_taken_as_resolved": "4%"}, "mean coordination number": {"bar": "missed, with an error in a change of 13% (15% among films), against a bar of 10% and 69% for predicting no change", "least_change_taken_as_resolved": "17%"}}}, "atoms_in_the_cell": {"Al": 26, "O": 63, "Si": 12}, "density_g_per_cm3": 2.983, "youngs_modulus_gpa": 131.356, "mean_coordination": 4.395, "mean_bond_length_angstrom": 1.759, "formation_energy_ev_per_atom": -3.12, "static_dielectric_constant": 7.81, "refractive_index": 1.633, "tauc_gap_ev": 5.974, "bulk_modulus_gpa": 88.325, "shear_modulus_gpa": 52.453, "electronic_dielectric_constant": 2.63, "hse06_gap_between_levels_at_gamma_ev": 5.869, "failures": [], "structure_from_the_learned_potential": {"cubic_cell_side_angstrom": 10.462, "positions_angstrom": {"Al": [[2.47, 4.036, 0.882], [6.907, 8.3, 3.845], [8.0, 3.518, 9.65], [2.059, 1.368, 2.224], [5.521, 4.191, 6.022], [5.202, 0.589, 2.875], [0.975, 6.34, 10.458], [1.128, 8.305, 6.204], [2.928, 3.781, 4.036], [4.08, 6.444, 9.826], [8.556, 9.528, 9.433], [4.6, 8.554, 1.613], [1.699, 9.156, 1.087], [4.155, 0.323, 10.361], [8.876, 4.061, 4.846], [5.675, 9.828, 5.809], [1.016, 0.504, 7.758], [10.063, 8.73, 3.65], [8.181, 5.273, 7.166], [4.195, 0.823, 7.643], [7.666, 5.588, 2.805], [5.132, 6.09, 3.68], [2.734, 8.548, 8.779], [9.57, 0.307, 1.963], [2.718, 0.63, 4.81], [7.091, 6.515, 9.718]], "O": [[9.517, 3.082, 10.217], [2.113, 8.983, 4.829], [8.22, 7.85, 9.92], [7.792, 6.402, 1.215], [9.062, 9.543, 0.728], [2.5, 1.607, 7.703], [5.577, 5.528, 10.186], [1.567, 9.259, 7.607], [6.88, 6.433, 4.186], [0.427, 5.727, 8.886], [6.925, 3.462, 0.727], [1.696, 2.939, 10.232], [3.507, 0.698, 3.241], [4.566, 4.442, 4.516], [7.306, 0.21, 9.568], [5.734, 5.129, 2.277], [5.135, 10.222, 1.29], [0.502, 9.503, 2.297], [0.917, 7.206, 3.5], [5.863, 2.163, 2.774], [5.929, 9.948, 4.02], [7.83, 3.82, 3.188], [2.688, 5.633, 0.002], [2.669, 2.521, 5.289], [1.247, 6.65, 6.555], [3.532, 6.73, 4.059], [7.427, 8.969, 5.529], [2.575, 0.259, 0.773], [1.51, 4.774, 4.212], [1.917, 4.208, 7.241], [9.605, 2.529, 4.761], [8.23, 1.423, 1.892], [9.472, 5.441, 3.658], [6.025, 0.49, 7.222], [7.87, 5.112, 8.91], [3.992, 0.242, 5.956], [1.242, 1.091, 3.842], [6.102, 7.436, 8.584], [7.374, 4.218, 5.921], [9.803, 4.72, 6.596], [2.905, 8.478, 2.275], [4.194, 3.554, 0.642], [9.016, 9.387, 7.739], [3.607, 7.088, 8.191], [8.512, 8.218, 2.828], [0.432, 0.652, 6.135], [0.373, 1.46, 1.377], [5.388, 5.681, 6.849], [7.282, 2.579, 8.402], [5.577, 7.747, 2.736], [1.019, 5.124, 1.646], [4.999, 8.271, 6.247], [4.257, 7.997, 0.064], [5.019, 1.471, 9.274], [10.256, 7.173, 1.029], [3.727, 9.975, 8.829], [8.318, 6.952, 6.929], [9.958, 8.446, 5.459], [1.644, 8.145, 10.111], [4.476, 3.053, 6.997], [2.566, 3.068, 2.453], [0.193, 0.899, 9.225], [9.431, 0.033, 3.864]], "Si": [[0.328, 2.133, 10.311], [2.846, 2.985, 6.853], [7.289, 2.614, 2.239], [10.316, 1.135, 4.71], [0.593, 5.548, 3.17], [0.724, 5.353, 7.344], [8.798, 7.817, 1.069], [5.104, 7.155, 7.366], [2.469, 7.826, 3.713], [8.621, 8.437, 6.501], [6.536, 1.197, 8.625], [5.497, 4.362, 0.884]]}}, "structure_relaxed_by_dft": {"cubic_cell_side_angstrom": 10.444, "positions_angstrom": {"Al": [[2.47, 4.028, 0.872], [6.895, 8.288, 3.84], [7.984, 3.517, 9.635], [2.061, 1.359, 2.226], [5.512, 4.17, 6.02], [5.194, 0.595, 2.869], [0.982, 6.329, 0.002], [1.13, 8.294, 6.196], [2.92, 3.771, 4.03], [4.087, 6.444, 9.801], [8.554, 9.516, 9.421], [4.591, 8.544, 1.609], [1.691, 9.139, 1.086], [4.153, 0.326, 10.337], [8.856, 4.062, 4.834], [5.668, 9.816, 5.796], [0.998, 0.499, 7.749], [10.044, 8.712, 3.644], [8.162, 5.267, 7.154], [4.188, 0.834, 7.626], [7.659, 5.586, 2.8], [5.125, 6.075, 3.682], [2.728, 8.543, 8.768], [9.559, 0.308, 1.966], [2.712, 0.623, 4.804], [7.081, 6.505, 9.711]], "O": [[9.499, 3.091, 10.212], [2.117, 8.971, 4.824], [8.216, 7.838, 9.896], [7.777, 6.387, 1.204], [9.065, 9.53, 0.724], [2.482, 1.594, 7.687], [5.568, 5.524, 10.177], [1.56, 9.245, 7.598], [6.868, 6.422, 4.185], [0.423, 5.72, 8.875], [6.916, 3.459, 0.725], [1.696, 2.941, 10.197], [3.501, 0.694, 3.236], [4.558, 4.424, 4.516], [7.277, 0.186, 9.563], [5.717, 5.117, 2.278], [5.129, 10.214, 1.286], [0.508, 9.493, 2.306], [0.914, 7.195, 3.494], [5.852, 2.169, 2.773], [5.927, 9.937, 4.007], [7.828, 3.819, 3.173], [2.701, 5.632, 0.01], [2.662, 2.509, 5.277], [1.252, 6.638, 6.534], [3.519, 6.699, 4.046], [7.417, 8.958, 5.52], [2.572, 0.256, 0.77], [1.498, 4.757, 4.21], [1.912, 4.202, 7.232], [9.582, 2.532, 4.751], [8.217, 1.416, 1.879], [9.451, 5.443, 3.65], [6.021, 0.488, 7.204], [7.851, 5.106, 8.894], [3.987, 0.237, 5.944], [1.236, 1.085, 3.838], [6.075, 7.419, 8.581], [7.358, 4.208, 5.911], [9.784, 4.714, 6.585], [2.899, 8.459, 2.267], [4.188, 3.528, 0.628], [9.017, 9.38, 7.729], [3.589, 7.082, 8.169], [8.492, 8.201, 2.819], [0.42, 0.65, 6.13], [0.377, 1.465, 1.383], [5.368, 5.657, 6.848], [7.294, 2.562, 8.382], [5.559, 7.735, 2.738], [1.024, 5.111, 1.639], [4.999, 8.248, 6.217], [4.238, 8.002, 0.057], [5.015, 1.478, 9.254], [10.251, 7.155, 1.045], [3.728, 9.964, 8.806], [8.309, 6.942, 6.914], [9.95, 8.436, 5.448], [1.631, 8.134, 10.092], [4.468, 3.026, 6.99], [2.562, 3.065, 2.442], [0.178, 0.897, 9.219], [9.401, 0.034, 3.858]], "Si": [[0.327, 2.137, 10.298], [2.833, 2.974, 6.844], [7.281, 2.611, 2.229], [10.289, 1.136, 4.703], [0.59, 5.538, 3.162], [0.722, 5.348, 7.331], [8.792, 7.804, 1.064], [5.089, 7.14, 7.347], [2.465, 7.81, 3.706], [8.613, 8.429, 6.489], [6.533, 1.187, 8.609], [5.482, 4.351, 0.885]]}}, "run_times": ["melt and quench on the learned potential PET-MAD-S 1.6, 6 runs (98 to 101 atoms): 2,888 to 3,543 s each on 4 vCPUs (Intel Xeon).", "r²SCAN+rVV10 relaxation in VASP, 6 runs (98 to 101 atoms): 196 to 472 s each on 16 vCPUs (AMD EPYC, Intel Xeon).", "r²SCAN response to a field in VASP, 4 runs (98 to 101 atoms): 432 to 685 s each on 16 vCPUs (AMD EPYC, Intel Xeon).", "r²SCAN+rVV10 force constants in VASP, 4 runs (98 to 101 atoms): 333 to 536 s each on 16 vCPUs (AMD EPYC, Intel Xeon).", "r²SCAN+rVV10 elastic constants in VASP, 5 runs (98 to 101 atoms): 475 to 720 s each on 16 vCPUs (AMD EPYC, Intel Xeon).", "HSE06 levels in VASP, 4 runs (98 to 101 atoms): 95 to 150 s each on 16 vCPUs (AMD EPYC, Intel Xeon).", "r²SCAN optical spectrum in VASP, 4 runs (98 to 101 atoms): 277 to 398 s each on 16 vCPUs (Intel Xeon).", "r²SCAN response to a field in VASP (again, by damped steps, as the Born charges had missed their sum rule) (101 atoms): 939 s on 16 vCPUs (Intel Xeon).", "r²SCAN+rVV10 elastic constants in VASP, with no result: 821 s on 16 vCPUs (AMD EPYC)."]}